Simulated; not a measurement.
{"formula": "NiCuGa4", "space_group": "I4/mcm", "property": "optical response and colour of a metal", "method": {"name": "r²SCAN", "program": "dft", "known_error": "In our tests on 21 metals, its reflectance near 633 nm missed the measured one by 4 percentage points in the median, but by 19 to 28 in copper, TiN and AuAl₂, and in an earlier test by 38 in VN."}, "notes": ["The spectrum is that of independent particles, without local fields or spin–orbit coupling. The free electrons' damping isn't calculated, but taken as 0.1 eV. The transitions between bands are smeared by 0.1 eV, and their lifetimes, which would smooth peaks and dips, are left out.", "A reflectance is a flat surface's at normal incidence, and the colour is that of its mirror reflection in daylight. They and ε are means over polarisations. The film is free-standing and has that mean ε, and the sunlight is AM1.5G. The sphere is far smaller than the wavelength, and a value for a range is a mean over photon energy. The dip is the lowest clear local minimum from 390 to 750 nm, and its place is only rough.", "The lowest plasmon is taken as the first energy at which ε₁ rises through zero with an ε₂ under 2, or under 5 if that zero is sharp. The strongest peak of energy loss can lie far higher. Over 8 eV ε₁ often grazes zero, so the plasmon can be many eV wide, and another zero could have counted. Its energy hasn't been tested against measurement."], "values": {"unscreened_plasma_energy_of_free_electrons_eV": 6.6, "polarisation_of_plasmon_and_onset": "none, as they are those of the mean ε", "lowest_plasmon_eV": 14.9, "interband_onset_eV": null, "reflectance_percent": {"450 nm": 61, "550 nm": 56, "633 nm": 61, "650 nm": 63}, "permittivity_at_633_nm": {"ε1": -7.0, "ε2": 17}, "dip_in_reflectance": {"wavelength_nm": 550, "reflectance_percent": 56}, "interband_ε2": {"0.5 eV": 107, "0.75 eV": 72, "1 eV": 45, "1.25 eV": 29, "1.5 eV": 21, "2 eV": 17, "3 eV": 22, "5 eV": 7.0}, "plasmonic_quality_−ε1/ε2_at_633_nm": 0.4, "colour_CIELAB": {"L*": 80, "a*": 3, "b*": -4, "C*": 5}, "sunlight_absorbed_by_an_opaque_piece_percent": 29, "daylight_through_a_10_nm_film_percent": 21, "width_of_hyperbolic_range_eV": 0.0, "absorption_of_a_small_sphere_in_water_um2_per_um3": {"400 to 700 nm": 12, "700 to 1350 nm": 3.3}, "mean_interband_ε2_from_800_to_2500_nm": 51}, "structure": {"cell": {"a": 5.951, "c": 9.878}, "sites": [["Ni", "4a", 0, 0, 0.25], ["Cu", "4c", 0, 0, 0], ["Ga", "16l", 0.1596, 0.6596, 0.136]], "relaxed_in": "r²SCAN", "starting_structure": "a calculated one from the Alexandria database"}, "ground_state": {"method": "r²SCAN", "program": "dft", "energy_above_hull_meV_per_atom": 72, "magnetic_order": "none"}, "notes_on_the_results": {"notes": ["With the transitions between bands, the lowest plasmon lies at 14.90 eV, where the mean ε₁ rises through zero and ε₂, with the free electrons' part, is 0.48.", "Up to 8 eV, the mean ε₂ of the transitions between bands has a local peak of 24 at 2.7 eV. It is already over 1 at 0.3 eV, the lowest energy that is looked at, so no onset is given. A clear window, in which it stays under 1 just above the plasmon, is looked for only where the plasmon lies under 5 eV.", "At 633 nm, depending on the polarisation, it reflects 61% across c and 59% along c, a contrast of 2 points.", "The absorption of a small sphere of it in water has no strong, clear peak between 0.5 and 5 eV, but rises to 64 μm² per μm³ by 5 eV. The sphere's plasmon needs ε₁ near −3.5 and a small ε₂.", "From 2.27 eV to 2.37 eV, ε₁ is negative for one polarisation and positive for another. But to count as hyperbolic it has to be larger in size than ε₂ in both, and no such range is 0.05 eV wide. Within that stretch it comes nearest at 2.32 eV, where ε is −2.4 + 21i across c and 0.43 + 22i along c."]}, "run_times": {"this_property": ["r²SCAN single point with independent-particle optics (12 atoms, 400 k-points, 200-point k-mesh for the optics, 154 bands, k·p interpolation between the k-points): 2.1 min on 4 vCPUs (AMD EPYC)."]}}